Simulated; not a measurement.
{"material": "amorphous SiO₂/largely crystalline HfO₂ with an oxide layer of Hg", "family": "dipole layers between amorphous silica and largely crystalline hafnia", "design": {"dopant": "Hg", "codopant": null, "share": 50}, "added_cations_1e14_per_cm2": {"Hg": 7.26}, "method": "Learned potentials made this structure. NEP89 quenched the two films, and PET-MAD relaxed them, and then, with every mass set to 25 u, melted the middle of the stack at 5000 K, held it at 3200 K for 4.5 ps, cooled it to 1400 K in 9 ps and then to 100 K, and relaxed it. r²SCAN at 500 eV (PAW, Γ point, dipole correction) then relaxed it for up to 12 steps, towards 0.12 eV/Å. Atoms tagged 0 stayed where the potentials put them, and those tagged 2 moved as one body. The undoped stacks' and crystalline oxides' values were calculated beforehand in the DFT code, with the same PAW files. A threshold shift is the vacuum step of a blank, which is the same stack with a layer of HfO₂, less this stack's.", "check_against_measurements": "This method missed its check: for six elements, differences between mean shifts were 0.32 V off, where 0.25 was allowed and predicting no change gives 0.44. That supports a large change's direction, and not its size. The other quantities are unchecked. No measured shift was compared for Hg.", "limits": "There is no silicon channel, gate metal or fixed charge, and the layer was put at the interface by hand. The potentials have no explicit long-range electrostatics. PET-MAD's energies favour large dipoles more than r²SCAN's do, so it probably exaggerates differences between layers. The slab's free faces can set its gap. The melt's height is fixed by an assumed volume for each oxide, which the added thickness mostly repeats.", "note": "This is one small glass. Its step scatters from glass to glass by 0.6 to 1.2 V, depending on the layer, so only the mean of many is a prediction. A state's shares are as the DFT code divides it among the atoms, and another division would give other shares.", "zero_of_the_shifts": "The blank only adds HfO₂ to HfO₂, which should shift nothing, yet its vacuum step lies 0.26 ± 0.05 V from that of the stack with no layer, for an unknown cause. So the zero of these shifts is unsure by about that much, and those from the blank were mostly more negative than the measured ones.", "r2SCAN": {"vacuum_step_hafnia_less_silica_eV": -0.361, "slab_gap_eV": 1.146, "highest_filled_state_shares": {"O": 0.95, "Si": 0.0, "Hf": 0.05, "Hg": 0.0}, "lowest_empty_state_shares": {"O": 0.49, "Si": 0.01, "Hf": 0.04, "Hg": 0.46}, "threshold_shift_V": -1.067, "largest_force_left_eV_per_angstrom": 1.463, "dopants": {"Hg": {"effective_coordination_number": 2.5, "oxygen_bond_angstrom": 2.085, "share_of_its_oxygens_on_Si": 0.28, "share_of_its_oxygens_on_Hf": 0.72}}, "Si_O_Si_bridges": 43, "oxygens_on_one_Si": 10, "O_O_bonds": 0}, "structure_from_the_learned_potentials": {"cell_angstrom": [10.5, 10.5, 29.0], "elements": "O Si Si Si O O O Si O O O Si Si O Si O Si Si Si O Si O O Si O O O Si Si O O O O O Si O O Si O O Si O O O O Si O O Si O O O O Si O Si O O O Si Si O O Si O O O O O O O O O O O O O O O Hf O O O Hf O O O Hf O O Hf O Hf O O O O Hf O O O Hf O O Hf O O Hf Hf Hf O O O Hf O Hf O O O O O Hf Hf Hf Hf O O O Hf Hf O O Hf O O O Hf Hf Hf O Hf O O O Hg Hg O O O Hg Hg Hg O O O O Hg O Hg Hg", "tags": "0011110000011011100100011010011000111010011111001101010011111000110111101221211111121212122121112112222112212112212122121212211112221222112122211111111111111111", "positions_angstrom": [[3.377, 3.662, 5.858], [4.443, 4.417, 6.842], [7.001, 6.456, 9.096], [9.108, 1.758, 12.509], [7.031, 7.819, 12.889], [10.387, 5.687, 11.384], [4.053, 10.207, 8.307], [3.452, 9.07, 7.304], [10.32, 10.194, 5.672], [0.429, 7.787, 6.955], [9.6, 4.135, 7.17], [3.842, 10.229, 12.223], [4.767, 0.418, 9.551], [0.727, 4.237, 5.214], [5.001, 1.493, 14.304], [5.864, 3.196, 10.419], [0.193, 7.289, 11.214], [1.226, 7.245, 8.304], [0.24, 4.218, 8.288], [10.011, 8.07, 18.378], [5.361, 7.169, 6.786], [0.87, 9.965, 8.127], [9.397, 2.346, 5.181], [7.891, 8.167, 11.582], [0.844, 1.176, 9.977], [4.699, 8.564, 6.4], [8.065, 1.643, 11.25], [9.644, 3.925, 5.583], [10.428, 0.563, 8.802], [1.819, 5.689, 14.521], [9.0, 0.041, 9.359], [4.219, 6.012, 6.719], [7.773, 5.666, 7.814], [6.551, 6.678, 5.794], [1.253, 1.116, 11.561], [4.388, 1.139, 12.828], [10.296, 3.696, 9.726], [0.819, 9.331, 6.627], [3.604, 4.241, 10.96], [2.749, 7.837, 8.142], [1.814, 3.294, 6.061], [7.901, 7.323, 10.138], [2.253, 10.383, 11.894], [4.167, 8.984, 13.188], [6.358, 4.754, 12.636], [6.575, 4.288, 14.192], [6.019, 4.172, 6.45], [0.948, 5.666, 8.4], [7.699, 0.408, 10.252], [6.374, 0.653, 9.34], [9.992, 1.498, 7.548], [9.518, 8.137, 11.91], [1.41, 1.772, 5.651], [4.336, 3.346, 9.844], [2.364, 9.515, 6.176], [7.235, 5.285, 6.304], [1.616, 7.48, 12.022], [3.915, 1.787, 9.751], [0.537, 7.742, 9.7], [9.627, 4.297, 11.07], [6.548, 4.496, 11.072], [4.112, 3.984, 8.367], [5.928, 7.349, 8.314], [10.37, 1.303, 5.967], [5.984, 5.673, 10.106], [1.846, 2.499, 12.082], [1.483, 3.366, 7.659], [7.434, 9.667, 11.229], [4.586, 9.946, 10.814], [8.109, 4.556, 10.685], [10.351, 0.726, 12.301], [8.346, 4.826, 5.188], [7.387, 5.942, 17.634], [3.429, 5.254, 22.002], [10.428, 0.003, 21.998], [7.156, 8.472, 15.961], [6.928, 7.781, 21.811], [5.972, 3.69, 18.483], [5.036, 6.225, 20.233], [2.655, 2.318, 16.906], [8.144, 4.322, 14.594], [1.568, 1.188, 20.226], [3.448, 4.368, 16.911], [10.429, 3.78, 23.387], [3.27, 2.456, 18.782], [8.677, 2.486, 23.758], [1.139, 3.393, 16.129], [1.678, 1.117, 22.281], [9.761, 8.38, 15.432], [5.178, 7.739, 23.767], [3.429, 3.779, 23.384], [8.686, 1.329, 20.158], [5.18, 1.116, 22.281], [2.113, 6.701, 17.843], [3.311, 0.37, 17.482], [5.203, 1.202, 20.173], [3.427, 2.528, 21.798], [8.71, 7.476, 16.93], [3.75, 1.811, 15.286], [1.682, 4.926, 23.818], [3.428, 0.001, 21.995], [8.679, 6.372, 22.298], [1.678, 2.486, 23.752], [9.682, 3.296, 12.334], [5.844, 9.297, 17.527], [8.679, 10.183, 23.815], [10.429, 5.256, 22.006], [10.408, 2.343, 19.487], [10.428, 9.036, 23.394], [1.576, 5.304, 16.458], [7.403, 8.406, 18.52], [5.179, 2.485, 23.753], [10.421, 2.531, 21.8], [6.885, 6.766, 19.436], [5.179, 4.925, 23.817], [3.382, 0.399, 19.506], [10.42, 7.783, 21.812], [8.676, 7.74, 23.773], [4.649, 8.698, 15.969], [6.927, 2.529, 21.799], [8.727, 6.239, 20.087], [8.678, 1.119, 22.284], [5.369, 5.111, 17.141], [5.181, 6.368, 22.295], [6.93, 3.778, 23.386], [10.154, 5.89, 17.062], [0.698, 1.418, 17.786], [1.811, 6.417, 20.253], [6.919, 1.956, 19.2], [3.429, 9.034, 23.39], [6.931, 5.254, 22.003], [1.68, 10.181, 23.812], [0.144, 6.191, 19.185], [5.178, 10.181, 23.813], [1.676, 7.74, 23.765], [8.68, 4.927, 23.819], [5.832, 8.767, 14.373], [3.344, 7.519, 19.332], [6.929, 9.034, 23.393], [4.972, 6.863, 17.93], [1.679, 6.369, 22.295], [6.93, 0.001, 21.998], [3.426, 7.779, 21.81], [4.718, 9.141, 19.188], [8.6, 3.581, 16.429], [2.502, 9.48, 16.096], [5.757, 5.262, 15.201], [8.543, 1.412, 13.97], [8.683, 2.769, 18.255], [1.552, 8.085, 14.199], [1.745, 3.908, 13.497], [3.954, 4.042, 19.957], [2.247, 9.161, 19.405], [5.955, 0.205, 14.623], [0.463, 4.212, 19.145], [6.542, 0.632, 17.807], [0.288, 9.952, 18.246], [5.935, 2.804, 14.275], [9.111, 10.114, 14.691], [2.824, 5.974, 11.396]]}, "structure_after_r2SCAN": {"cell_angstrom": [10.5, 10.5, 29.0], "elements": "O Si Si Si O O O Si O O O Si Si O Si O Si Si Si O Si O O Si O O O Si Si O O O O O Si O O Si O O Si O O O O Si O O Si O O O O Si O Si O O O Si Si O O Si O O O O O O O O O O O O O O O Hf O O O Hf O O O Hf O O Hf O Hf O O O O Hf O O O Hf O O Hf O O Hf Hf Hf O O O Hf O Hf O O O O O Hf Hf Hf Hf O O O Hf Hf O O Hf O O O Hf Hf Hf O Hf O O O Hg Hg O O O Hg Hg Hg O O O O Hg O Hg Hg", "tags": "0011110000011011100100011010011000111010011111001101010011111000110111101221211111121212122121112112222112212112212122121212211112221222112122211111111111111111", "positions_angstrom": [[3.377, 3.662, 5.858], [4.443, 4.417, 6.842], [7.042, 6.48, 9.057], [9.272, 1.624, 12.551], [7.107, 7.44, 12.644], [10.542, 5.566, 11.409], [4.053, 10.207, 8.307], [3.452, 9.07, 7.304], [10.32, 10.194, 5.672], [0.429, 7.787, 6.955], [9.6, 4.135, 7.17], [3.812, 9.786, 12.059], [4.833, 0.323, 9.56], [0.727, 4.237, 5.214], [5.18, 0.932, 14.148], [6.012, 3.232, 10.259], [0.359, 7.178, 11.259], [1.226, 7.245, 8.304], [0.24, 4.218, 8.288], [9.802, 7.304, 18.179], [5.361, 7.169, 6.786], [0.87, 9.965, 8.127], [9.397, 2.346, 5.181], [8.044, 8.0, 11.478], [0.863, 1.172, 9.952], [4.699, 8.564, 6.4], [8.146, 1.514, 11.374], [9.644, 3.925, 5.583], [10.428, 0.563, 8.802], [1.624, 5.087, 14.662], [9.038, 0.001, 9.396], [4.219, 6.012, 6.719], [7.773, 5.666, 7.814], [6.551, 6.678, 5.794], [1.36, 0.884, 11.468], [4.304, 0.609, 12.847], [10.247, 3.661, 9.7], [0.819, 9.331, 6.627], [3.727, 4.142, 10.986], [2.749, 7.837, 8.142], [1.814, 3.294, 6.061], [8.083, 7.323, 9.973], [2.258, 10.044, 11.64], [4.173, 8.457, 12.883], [6.177, 4.593, 12.611], [6.412, 3.802, 14.037], [6.019, 4.172, 6.45], [0.948, 5.666, 8.4], [7.764, 0.308, 10.341], [6.446, 0.555, 9.431], [9.992, 1.498, 7.548], [9.624, 7.96, 11.956], [1.41, 1.772, 5.651], [4.438, 3.301, 9.81], [2.364, 9.515, 6.176], [7.235, 5.285, 6.304], [1.717, 7.304, 12.133], [4.062, 1.727, 9.801], [0.61, 7.705, 9.745], [9.713, 4.216, 11.117], [6.592, 4.482, 11.074], [4.112, 3.984, 8.367], [5.928, 7.349, 8.314], [10.37, 1.303, 5.967], [6.115, 5.726, 10.159], [2.144, 2.166, 11.992], [1.483, 3.366, 7.659], [7.572, 9.532, 11.305], [4.658, 9.694, 10.7], [8.184, 4.55, 10.963], [10.491, 0.576, 12.312], [8.346, 4.826, 5.188], [7.104, 5.231, 17.488], [3.316, 4.255, 21.641], [10.315, -0.996, 21.638], [6.989, 7.662, 15.687], [6.814, 6.783, 21.45], [5.76, 2.849, 18.331], [4.952, 5.34, 19.867], [2.644, 1.342, 16.569], [7.931, 3.891, 14.529], [1.405, 0.297, 19.87], [3.2, 3.569, 16.934], [10.316, 2.781, 23.026], [3.152, 1.453, 18.434], [8.564, 1.488, 23.398], [1.155, 2.459, 15.658], [1.565, 0.118, 21.92], [9.622, 8.038, 15.4], [5.064, 6.74, 23.406], [3.316, 2.78, 23.023], [8.608, 0.382, 19.773], [5.067, 0.117, 21.92], [1.839, 6.066, 17.519], [2.902, -0.652, 17.117], [5.059, 0.287, 19.849], [3.314, 1.529, 21.437], [8.376, 6.708, 16.783], [4.169, 1.216, 15.364], [1.569, 3.928, 23.457], [3.315, -0.998, 21.634], [8.565, 5.373, 21.938], [1.564, 1.487, 23.391], [9.888, 3.141, 12.327], [5.673, 8.551, 17.28], [8.566, 9.184, 23.454], [10.316, 4.257, 21.645], [10.245, 1.511, 19.132], [10.314, 8.037, 23.033], [1.286, 4.208, 16.576], [7.244, 7.652, 18.29], [5.065, 1.486, 23.392], [10.308, 1.533, 21.439], [6.767, 6.065, 19.347], [5.066, 3.927, 23.456], [3.209, -0.488, 19.184], [10.306, 6.784, 21.451], [8.563, 6.741, 23.412], [4.527, 8.145, 15.605], [6.814, 1.531, 21.438], [8.598, 5.349, 19.785], [8.565, 0.121, 21.923], [5.129, 4.335, 17.032], [5.068, 5.369, 21.934], [6.817, 2.78, 23.026], [9.886, 5.223, 16.731], [0.394, 0.655, 17.465], [1.723, 5.396, 19.882], [6.767, 1.116, 18.997], [3.315, 8.036, 23.029], [6.817, 4.256, 21.642], [1.566, 9.183, 23.451], [-0.031, 5.541, 18.941], [5.064, 9.183, 23.452], [1.563, 6.741, 23.404], [8.567, 3.929, 23.458], [5.821, 8.241, 14.047], [3.241, 6.679, 19.164], [6.816, 8.035, 23.032], [4.567, 6.158, 17.567], [1.566, 5.37, 21.934], [6.816, -0.997, 21.638], [3.313, 6.781, 21.449], [4.577, 8.337, 18.913], [8.24, 2.994, 16.31], [2.51, 7.796, 16.319], [5.455, 4.482, 15.11], [8.783, 1.256, 14.048], [8.479, 2.127, 18.096], [0.462, 6.735, 14.454], [1.882, 3.53, 13.363], [3.821, 3.031, 19.688], [2.065, 8.254, 19.186], [6.187, -0.354, 14.326], [0.291, 3.498, 18.542], [6.41, -0.152, 17.508], [0.077, 9.19, 17.974], [5.982, 2.295, 13.816], [9.195, 9.886, 14.656], [2.971, 5.883, 11.462]]}, "run_times": ["melt and quench of 2 cells with the learned potential PET-MAD, 64 runs (160 atoms): 2,447 to 7,797 s each on 4 vCPUs (AMD EPYC, Intel Xeon).", "r²SCAN relaxation, 121 runs (160 atoms): 114 to 1,939 s each on 16 vCPUs (AMD EPYC, Intel Xeon).", "HSE06 single point, 3 runs (160 atoms): 553 to 1,151 s each on 16 vCPUs (AMD EPYC, Intel Xeon)."]}